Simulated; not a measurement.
{"formula": "Rb2GdYS4", "space_group": "P-3m1", "property": "Mössbauer parameters", "of": {"nucleus": "155Gd"}, "method": {"name": "r²SCAN+rVV10", "program": "dft", "known_error": "In our tests its isomer shifts missed 17 measured ones by 0.02 mm/s on average, of a range of 0.7."}, "notes": ["The parameters are for atoms at rest. Velocities are for the γ ray of 86.5 keV. The coupling is eQVzz, for the ground level's tabulated quadrupole moment Q of +1270 mb (Stone, IAEA, INDC(NDS)-0833, 2021).", "The isomer shift is against a source in SmPd₃, from the density at the nucleus by a straight line that is fitted to the measured shifts of 17 sites. Thirteen of those sites are in closely related silicides, and none is in an oxide. In our tests on three metals, Vzz was 0.4 to 1.6 times the measured one.", "Spin–orbit coupling is left out, which can move the gradients at and beside Gd. In our tests it moved some heavy elements' by next to nothing, and Bi's in Bi₂Se₃ by over half.", "The gradients are those of the magnetic state, whose order, uneven filling of the orbitals or slight distortion can give a site a gradient or an asymmetry that the structure's symmetry forbids.", "The remaining notes are on the crystal's structure and ground state.", "The gap in r²SCAN+rVV10 is typically 20 to 30% too narrow, by our tests.", "r²SCAN+rVV10 can choose the wrong magnetic order, or give one to a crystal that really has none."], "values": {"sites": {"Gd": {"isomer_shift_mm_per_s": 0.51, "quadrupole_coupling_mm_per_s": 1.93, "Vzz_1e21_V_per_m2": 4.39, "asymmetry": 0.01, "Vzz_axis": "along c"}}}, "structure": {"cell": {"a": 4.063, "c": 15.239}, "sites": [["Rb", "2d", "1/3", "2/3", 0.2509], ["Gd", "1a", 0, 0, 0], ["Y", "1b", 0, 0, 0.5], ["S", "2d", "1/3", "2/3", 0.5965], ["S", "2d", "1/3", "2/3", 0.9016]], "relaxed_in": "r²SCAN+rVV10", "starting_structure": "a calculated one from the Open Quantum Materials Database"}, "ground_state": {"method": "r²SCAN+rVV10", "program": "dft", "energy_above_hull_meV_per_atom": 1, "magnetic_order": "antiferromagnetic"}, "notes_on_the_results": {"notes": ["No hyperfine field is given, since in our tests at Eu and Gd its contact part was 3 to 8 times the whole measured field."]}, "run_times": {"this_property": ["r²SCAN+rVV10 single point with electric field gradients (16 atoms, 150 k-points, spin-polarised): 44 s on 16 vCPUs (Intel Xeon)."]}}